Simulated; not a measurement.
{"formula": "EuPo", "space_group": "Fm-3m", "property": "plasma frequency and Fermi velocity", "method": {"name": "r²SCAN+rVV10", "program": "The DFT code and BoltzTraP2 26.3.1", "known_error": "In our tests on 28 metals, its plasma frequencies missed the measured ones by 13% in the median and were mostly too high, most of all in the magnets Fe and FeSn, at 1.7 and 2.6 times the measured."}, "notes": ["BoltzTraP2 interpolated the bands from 624 irreducible k-points. The sums over the Fermi surface are at 300 K, without spin–orbit coupling. The plasma frequency is Drude's, unscreened. All electrons are taken to have one mean free path λ, which isn't calculated. Correlations that make electrons heavier are left out.", "These are the figures of the magnetic order that is given, and can change much with that order.", "The remaining notes are on the crystal's structure and ground state.", "Nearly all the compounds of Po from which the hull is built are copies of like elements' compounds, so a missing competing phase is likelier than usual.", "r²SCAN puts Eu's filled 4f levels too high, which narrows the gap of a compound of divalent Eu or closes it, and its volume can be 5% too small."], "caution": "Some of these results are doubtful; see the notes after them.", "values": {"plasma_frequency_eV": 0.82, "rms_fermi_velocity_1e5_m_per_s": 2.82, "resistivity_times_mean_free_path_1e-16_ohm_m2": 237, "spin_polarisation_of_current_percent": 100}, "structure": {"cell": {"a": 6.67}, "sites": [["Eu", "4a", 0, 0, 0], ["Po", "4b", 0.5, 0.5, 0.5]], "relaxed_in": "r²SCAN+rVV10", "starting_structure": "a measured one from the Crystallography Open Database"}, "ground_state": {"method": "r²SCAN+rVV10", "program": "dft", "energy_above_hull_meV_per_atom": 0, "magnetic_order": "ferromagnetic"}, "notes_on_the_results": {"notes": ["The mean plasma frequency is 0.82 eV for the majority spin and 0.00 eV for the minority spin, which add in squares. In these sums the two spins have 0.12 and 0.00 states per eV and atom. With one relaxation time, the current's spin polarisation is 100%, in favour of the majority spin.", "In this method it has few carriers, whose number rests on a slight overlap of the bands, so these figures are only rough.", "The remaining notes are on the crystal's structure and ground state.", "Spin–orbit coupling takes the ground state's density of states at the Fermi level from 0.13 to 0.35 per eV per atom.", "r²SCAN+rVV10 can choose the wrong magnetic order in a metal."]}, "run_times": {"this_property": ["r²SCAN+rVV10 single point with band energies, 6 runs (2 atoms, 14×14×14 k-mesh, spin-polarised): from 18 s (bands at 45 k-points) to 45 s (bands at 320 k-points) on 4 vCPUs (AMD EPYC), summing to 3.5 min.", "r²SCAN+rVV10 single point with band energies (2 atoms, 14×14×14 k-mesh, bands at 624 k-points, spin-polarised): 20 s on 16 vCPUs (AMD EPYC).", "BoltzTraP2, band interpolation and Boltzmann transport, 4 runs (2 atoms, 9 bands): from 13 s (45 irreducible k-points) to 16 s (624 irreducible k-points) on 4 vCPUs, summing to 56 s.", "Together these used 23 vCPU-minutes."]}}